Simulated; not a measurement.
{"fragment": "CNH2", "formula": "CH2N", "face": "RuAl(100)", "about": "Part of a network of reactions for the thermal atomic layer deposition of RuAl on itself. The slab was cut from the crystal at rev-vdW-DF2's lattice (a = 2.993 Å), and is 8.8 Å thick, with its lowest 57% of atoms held and Al outermost. In rev-vdW-DF2 it had the lowest surface energy of 8 endings of 5 low-index faces that aren't polar, each in its smallest cell, at chemical potentials midway between those of the film's equilibria with its two neighbouring solids. In rev-vdW-DF2's tests of this slab with Cl, CO and an adatom, a finer k-mesh than the energies' moved an energy of adsorption by up to 0.02 eV (0.9%), a wider cell (where the site was the same) by 0.02 eV (0.9%), and more held layers by 0.02 eV (1.2%), where the percentages are of those energies' mean size.", "method": "Plane-wave PAW DFT. rev-vdW-DF2 made the structures and vibrations, from starts that learned potentials proposed, and r²SCAN+rVV10, optB88-vdW and RPBE are single points on those structures. optB88-vdW is close kin to rev-vdW-DF2, so their agreement shows little, and RPBE has no dispersion, so it binds large fragments too weakly. A star marks what is adsorbed. Each fragment is alone in its cell on a clean face, where a film that grows is crowded and rough. Energies are electronic, with no zero-point energy unless they say so. The slab is Al48Ru36, with its lowest 48 atoms held, in a cell of 1.07 nm² by 25 Å, with a dipole correction. Its k-mesh is 2×2 shifted for structures and 3×3 for energies, which are extrapolated from a Gaussian smearing of 0.2 eV. Each energy had a search for lower electronic states. rev-vdW-DF2's also tested for a magnet, and the other methods have spin only where it found one. Free molecules and solids were relaxed in rev-vdW-DF2 too, in cells and meshes of their own, and each method has one cutoff for them and the slab. Atoms count as bonded within 1.22 times the sum of their covalent radii plus 0.1 Å, and hollows of different stacking aren't told apart. Wavenumbers are with the slab held still, so by the reduced mass the stretch of a bond to one of its atoms is too low, by up to about half where that atom is much the lighter.", "search": "The learned potential PET-MAD relaxed 40 starts, which were made by docking it at random sites. It then tried 16 changes to the lowest. Another learned potential relaxed 96 more starts. DFT relaxed 2 of the proposed structures.", "known_errors": ["Against 9 binding energies of H, O and small molecules on Ru, Rh and Ir, derived from measurements, the mean absolute error was 0.33 eV (29% of the mean size) in rev-vdW-DF2, 0.49 (43%) in r²SCAN+rVV10, 0.33 (29%) in optB88-vdW and 0.29 (25%) in RPBE. In rev-vdW-DF2, all of them were too strong. RPBE's error is mostly that of NH₃ and two alkanes, which it binds too weakly or not at all. In rev-vdW-DF2, 7 differences between them of over 0.2 eV (0.61 on average) were 25% off, and 100% had the right sign. So rev-vdW-DF2 missed our pass mark (0.2 eV and 25%, with differences under 50% off and 85% right in sign). Trends between faces are barely tested. No measured case had a halogen, a precursor or a large ligand, or was on Mo or a compound.", "A random 75 early fragments were searched again, about three times as hard and from another seed. In rev-vdW-DF2 that found a state over 0.1 eV lower (3% of a mean formation energy) in 6 of them, by at most 0.8 eV. The larger ones among them had had about 50 to 65 starts on PET-MAD, where later ones have 112."], "formation_energy_eV": {"reaction": "CH4(g) + NH3(g) → CNH2* + 2.5 H2(g)", "rev-vdW-DF2": 2.22, "r²SCAN+rVV10": 2.57, "optB88-vdW": 2.17, "RPBE": 2.86, "range": "0.69 eV, 28% of their mean size (0.40 eV without RPBE)", "signs": "agree"}, "in_rev-vdW-DF2": {"bonded": "C to 3 Al and 1 Ru; N to 1 Al", "bonds_to_the_slab_Å": {"C1–Al(s)": [1.96, 2.0, 2.52], "C1–Ru(s)": [2.42], "N2–Al(s)": [2.04]}, "own_bonds_Å": {"C1–N2": 1.52, "N2–H3": 1.02, "N2–H4": 1.03}, "bader_charge_e": -1.82, "bader_charges_e": {"C1": -1.32, "N2": -1.2, "H3": 0.36, "H4": 0.33}, "work_function_eV": {"clean": 3.36, "with_it": 3.2}, "d_band_centre_of_the_bonded_atoms_when_clean_eV": -1.24, "largest_move_of_a_slab_atom_Å": 0.25, "poses_and_their_eV_above_it_on_the_structures_mesh": [["C to 3 Al and 1 Ru; N to 1 Al", 0.0], ["C to 2 Al", 0.15]], "structure_Å": "C1 0.00 0.00 1.05; N2 1.09 0.68 1.85; H3 1.41 0.07 2.61; H4 0.81 1.58 2.29; Ru(s) 0.15 0.48 -1.32; Al(s) -1.82 0.10 0.22; Al(s) 0.53 -1.63 0.09; Al(s) 2.17 0.89 0.14"}, "run_times": ["a search for a fragment's poses with the learned potential PET-MAD (88 atoms): 131 s on 16 vCPUs (AMD EPYC).", "relaxations with a learned potential, and not DFT (88 atoms): 7 s on one shared H100.", "rev-vdW-DF2 relaxation of a slab, 3 runs (84 to 88 atoms): 28 to 123 s each on 16 vCPUs (AMD EPYC).", "rev-vdW-DF2 single point on a slab, with a search for lower electronic states, 3 runs (84 to 88 atoms): 19 to 357 s each on 16 vCPUs (AMD EPYC).", "r²SCAN+rVV10 single point on a slab, with a search for lower electronic states, 2 runs (84 to 88 atoms): 89 to 158 s each on 16 vCPUs (AMD EPYC).", "optB88-vdW single point on a slab, with a search for lower electronic states, 2 runs (84 to 88 atoms): 42 to 87 s each on 16 vCPUs (AMD EPYC).", "RPBE single point on a slab, with a search for lower electronic states, 2 runs (84 to 88 atoms): 21 to 38 s each on 16 vCPUs (AMD EPYC).", "rev-vdW-DF2 force constants of an adsorbate by finite differences in the DFT code (88 atoms): 384 s on 16 vCPUs (AMD EPYC)."]}